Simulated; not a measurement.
{"formula": "Hf2ZrS", "space_group": "Cmcm", "property": "plasma frequency and Fermi velocity", "method": {"name": "r²SCAN", "program": "The DFT code and BoltzTraP2 26.3.1", "known_error": "In our tests on 28 metals, its plasma frequencies missed the measured ones by 13% in the median and were mostly too high, most of all in the magnets Fe and FeSn, at 1.7 and 2.6 times the measured."}, "notes": ["BoltzTraP2 interpolated the bands from 1572 irreducible k-points. The sums over the Fermi surface are at 300 K, without spin–orbit coupling. The plasma frequency is Drude's, unscreened. All electrons are taken to have one mean free path λ, which isn't calculated. Correlations that make electrons heavier are left out."], "structure": {"cell": {"a": 3.586, "b": 10.111, "c": 8.385}, "sites": [["Hf", "8f", 0, 0.1381, 0.0457], ["Zr", "4c", 0, 0.4402, 0.25], ["S", "4c", 0, 0.7272, 0.25]], "relaxed_in": "r²SCAN", "starting_structure": "a calculated one from the Alexandria database"}, "values": {"plasma_frequency_eV": 2.93, "rms_fermi_velocity_1e5_m_per_s": 3.67, "resistivity_times_mean_free_path_1e-16_ohm_m2": 22.1, "lowest_plasma_frequency_eV": 2.55, "highest_plasma_frequency_eV": 3.29, "resistivity_times_mean_free_path_along_best_axis_1e-16_ohm_m2": 17.6, "resistivity_times_mean_free_path_along_worst_axis_1e-16_ohm_m2": 29.8}, "ground_state": {"method": "r²SCAN", "program": "dft", "energy_above_hull_meV_per_atom": 94, "magnetic_order": "none"}, "notes_on_the_results": {"notes": ["The plasma frequency is 3.29 eV along a, 2.90 along b and 2.55 along c, with a root mean square of 2.93. On their own k-mesh, these sums have 0.46 states per eV and atom at the Fermi level.", "The resistivity times λ is 17.6 × 10⁻¹⁶ Ω m² along a, 22.2 along b and 29.8 along c, with a harmonic mean of 22.1."]}, "run_times": {"this_property": ["r²SCAN single point with band energies (8 atoms, 288 k-points, bands at 120 k-points): 41 s on 4 vCPUs (Intel Xeon).", "r²SCAN single point with band energies, 6 runs (8 atoms, 288 k-points): from 10 s to 44 s (both of those: bands at 320 k-points) on 16 vCPUs, summing to 2.4 min.", "BoltzTraP2, band interpolation and Boltzmann transport, 4 runs (8 atoms, 7 bands): from 5 s (120 irreducible k-points) to 15 s (1,572 irreducible k-points) on 4 vCPUs, summing to 32 s.", "Together these used 42 vCPU-minutes."]}}